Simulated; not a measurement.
{"material": "amorphous Ge₆₁Ti₃₉ oxide", "family": "optical oxide films and glasses", "design": {"base": "Ti", "second": "Ge", "second_percent": 61, "third": null, "third_percent": 0, "fourth": null, "fourth_percent": 0}, "nominal_atomic_percent": {"Ge": 20.33, "O": 66.67, "Ti": 13.0}, "method": "One cell of this glass, which learned potentials quenched from the melt and DFT then relaxed. One cell's values scatter about the glass's. Springs kept the hot anions from pairing. So fast a quench leaves more disorder than a real glass has, and the composition may really crystallise or unmix. VASP then calculated the cells in r²SCAN+rVV10 at one k-point, without spin. A cell counts as relaxed if no force is over 0.15 eV/Å. A learned potential proposes how the ions follow a strain or a field, and directions in which it slides are pinned. That can leave one cell's modulus a fifth too high. The moduli are Voigt's averages, an upper bound. Neighbours are counted within 1.32 times the cation's usual distance to its three nearest anions, and their means are over the cations. The mean bond length averages each kind of bond's median. The formation energy is from the elements' crystals and molecules, whose runs had their own cutoff and k-meshes, with no correction. The electrons' responses are plain r²SCAN's. The spectrum is of independent electrons on a finer mesh, with the empty bands raised by HSE06's shift. Tauc's line is fitted where α is 30,000 to 200,000 per cm, and no gap is given where it ends well below the cells' lowest transitions. The index is at 633 nm, from ε∞ in a finite field, with that spectrum's dispersion.", "check_against_measurements": {"summary": "Against measurements on dense films and bulk glasses of oxides and oxynitrides, this method's mean error, and its root-mean-square error in a change, were: density 1% low and 5% (45 cases); Young's modulus 18% low and 21% (29 cases); index 1% high and 3% (34 cases); dielectric constant κ 3% low and 37% (76 cases); Tauc gap 13% low and 23% (31 cases, and 1 with no value). Over amorphous materials of all sorts, they were 1% high and 2% for 50 bond lengths, and 1% high and 13% for 53 coordination numbers. No formation energy or thermal conductivity was compared.", "properties": {"density": {"bar": "met", "least_change_taken_as_resolved": "12%"}, "Young's modulus": {"bar": "missed, with an error in a change of 21% (23% among films), against a bar of 11% and 64% for predicting no change", "least_change_taken_as_resolved": "26%"}, "refractive index": {"bar": "missed, with an error in a change of 4.1% among films, against a bar of 3.5% and 19% for predicting no change", "least_change_taken_as_resolved": "7%"}, "dielectric constant κ": {"bar": "missed, with an error in a change of 37% (45% among films), against a bar of 15% and 90% for predicting no change", "least_change_taken_as_resolved": "57%"}, "Tauc gap": {"bar": "missed, with an error in a change of 23%, against a bar of 9% and 39% for predicting no change", "least_change_taken_as_resolved": "26%"}, "mean bond length": {"bar": "missed, with an error in a change of 2.7% among films, against a bar of 2% and 22% for predicting no change", "least_change_taken_as_resolved": "4%"}, "mean coordination number": {"bar": "missed, with an error in a change of 13% (15% among films), against a bar of 10% and 69% for predicting no change", "least_change_taken_as_resolved": "17%"}}}, "atoms_in_the_cell": {"Ge": 20, "O": 66, "Ti": 13}, "density_g_per_cm3": 3.866, "youngs_modulus_gpa": 78.687, "mean_coordination": 4.636, "mean_bond_length_angstrom": 1.829, "formation_energy_ev_per_atom": -2.327, "static_dielectric_constant": 11.339, "refractive_index": 1.905, "tauc_gap_ev": 4.573, "bulk_modulus_gpa": 57.458, "shear_modulus_gpa": 30.936, "electronic_dielectric_constant": 3.495, "hse06_gap_between_levels_at_gamma_ev": 4.395, "failures": [], "structure_from_the_learned_potential": {"cubic_cell_side_angstrom": 11.064, "positions_angstrom": {"Ge": [[9.655, 10.177, 9.848], [5.627, 0.945, 10.646], [8.632, 6.965, 9.838], [1.504, 5.563, 4.127], [2.747, 3.024, 7.04], [4.335, 8.456, 8.715], [3.702, 0.128, 7.341], [3.302, 7.794, 0.533], [8.276, 7.373, 6.907], [1.452, 9.527, 6.245], [1.602, 4.669, 9.392], [7.357, 3.459, 3.584], [10.975, 10.516, 1.315], [2.906, 4.72, 1.38], [1.462, 2.119, 2.455], [6.024, 9.719, 3.622], [3.192, 7.004, 6.205], [9.677, 3.794, 9.856], [10.702, 7.58, 2.688], [6.005, 3.604, 0.899]], "O": [[7.602, 7.467, 0.105], [2.278, 0.006, 6.3], [7.522, 6.38, 5.6], [1.194, 6.769, 2.902], [0.756, 6.097, 8.826], [3.597, 6.409, 1.55], [1.52, 3.484, 1.364], [1.441, 0.442, 1.74], [5.875, 2.669, 10.5], [5.733, 8.298, 4.58], [6.942, 5.009, 0.636], [1.841, 5.969, 5.788], [5.718, 0.215, 9.089], [3.095, 1.798, 3.036], [9.933, 8.171, 9.566], [9.835, 7.205, 4.151], [3.465, 1.737, 7.974], [9.923, 0.797, 1.798], [5.331, 1.839, 4.212], [3.484, 7.132, 7.934], [2.764, 4.624, 3.319], [6.587, 9.246, 2.028], [9.456, 5.497, 10.191], [7.125, 10.75, 4.462], [7.645, 6.78, 8.42], [8.727, 3.156, 8.555], [4.612, 8.11, 10.416], [7.837, 0.486, 7.012], [0.221, 10.186, 10.663], [4.42, 3.738, 1.661], [7.042, 2.634, 2.002], [7.846, 9.735, 9.509], [9.929, 1.41, 6.179], [5.863, 4.385, 3.943], [8.24, 9.11, 6.769], [4.224, 0.588, 0.537], [1.103, 2.881, 6.491], [8.486, 4.803, 3.277], [4.517, 10.555, 3.324], [10.946, 9.839, 5.561], [1.839, 7.792, 10.646], [0.327, 3.486, 9.585], [9.692, 6.814, 1.509], [3.132, 9.247, 1.481], [0.007, 4.709, 4.458], [6.999, 0.311, 0.495], [9.148, 3.162, 0.331], [2.778, 4.338, 8.151], [9.112, 9.676, 0.694], [2.695, 8.533, 5.477], [9.315, 3.908, 5.956], [3.417, 9.946, 8.546], [3.617, 3.362, 5.574], [10.204, 10.497, 8.168], [4.506, 6.202, 5.419], [5.821, 8.713, 7.856], [6.592, 2.617, 6.674], [1.134, 8.693, 7.758], [7.944, 2.205, 4.603], [9.248, 0.841, 10.211], [9.808, 6.558, 6.649], [2.674, 5.018, 10.708], [5.26, 11.052, 6.537], [6.773, 6.749, 2.77], [0.122, 9.237, 2.483], [0.325, 2.152, 3.753]], "Ti": [[3.408, 10.955, 1.987], [9.494, 5.66, 5.075], [6.409, 1.13, 5.453], [6.031, 6.526, 4.481], [8.347, 2.535, 6.893], [10.83, 2.816, 5.343], [0.737, 7.808, 9.241], [7.411, 9.37, 0.463], [8.654, 1.451, 0.691], [7.983, 6.053, 1.742], [6.802, 10.261, 7.987], [4.215, 3.203, 3.913], [9.58, 10.616, 6.552]]}}, "structure_relaxed_by_dft": {"cubic_cell_side_angstrom": 11.038, "positions_angstrom": {"Ge": [[9.634, 10.152, 9.798], [5.599, 0.94, 10.609], [8.608, 6.946, 9.816], [1.506, 5.555, 4.122], [2.744, 3.024, 7.039], [4.324, 8.432, 8.71], [3.691, 0.127, 7.338], [3.309, 7.77, 0.543], [8.239, 7.351, 6.887], [1.449, 9.502, 6.204], [1.606, 4.675, 9.375], [7.348, 3.447, 3.575], [10.947, 10.495, 1.305], [2.903, 4.719, 1.396], [1.453, 2.109, 2.449], [5.999, 9.677, 3.625], [3.181, 6.975, 6.209], [9.666, 3.786, 9.833], [10.684, 7.57, 2.683], [5.991, 3.599, 0.885]], "O": [[7.579, 7.459, 0.107], [2.281, 0.008, 6.271], [7.495, 6.353, 5.584], [1.202, 6.744, 2.874], [0.748, 6.091, 8.797], [3.624, 6.395, 1.57], [1.506, 3.489, 1.377], [1.446, 0.439, 1.729], [5.858, 2.667, 10.454], [5.703, 8.262, 4.589], [6.914, 5.017, 0.629], [1.82, 5.944, 5.794], [5.683, 0.206, 9.049], [3.086, 1.796, 3.051], [9.904, 8.163, 9.542], [9.824, 7.195, 4.151], [3.449, 1.733, 7.984], [9.916, 0.823, 1.794], [5.36, 1.839, 4.151], [3.475, 7.1, 7.94], [2.774, 4.616, 3.328], [6.563, 9.22, 2.028], [9.444, 5.488, 10.179], [7.132, 10.696, 4.455], [7.607, 6.763, 8.404], [8.693, 3.162, 8.535], [4.63, 8.109, 10.413], [7.806, 0.486, 6.977], [0.224, 10.163, 10.626], [4.411, 3.715, 1.664], [7.031, 2.628, 1.989], [7.821, 9.719, 9.477], [9.9, 1.414, 6.171], [5.852, 4.378, 3.933], [8.206, 9.091, 6.738], [4.206, 0.591, 0.544], [1.093, 2.898, 6.491], [8.474, 4.801, 3.278], [4.5, 10.535, 3.354], [10.914, 9.817, 5.509], [1.852, 7.783, 10.619], [0.341, 3.469, 9.565], [9.673, 6.808, 1.498], [3.131, 9.221, 1.498], [0.005, 4.692, 4.429], [6.978, 0.316, 0.483], [9.116, 3.161, 0.333], [2.795, 4.35, 8.138], [9.086, 9.672, 0.719], [2.697, 8.498, 5.449], [9.292, 3.908, 5.945], [3.394, 9.918, 8.541], [3.62, 3.325, 5.568], [10.18, 10.467, 8.114], [4.484, 6.153, 5.415], [5.801, 8.687, 7.822], [6.56, 2.61, 6.645], [1.125, 8.663, 7.71], [7.947, 2.191, 4.597], [9.227, 0.843, 10.169], [9.78, 6.536, 6.646], [2.67, 5.028, 10.698], [5.239, 11.023, 6.501], [6.753, 6.741, 2.768], [0.128, 9.23, 2.49], [0.331, 2.125, 3.763]], "Ti": [[3.4, 10.922, 1.997], [9.474, 5.639, 5.065], [6.396, 1.109, 5.416], [6.004, 6.484, 4.468], [8.309, 2.531, 6.879], [10.802, 2.813, 5.333], [0.74, 7.804, 9.215], [7.389, 9.35, 0.465], [8.636, 1.449, 0.686], [7.964, 6.05, 1.739], [6.788, 10.226, 7.953], [4.209, 3.185, 3.902], [9.556, 10.594, 6.5]]}}, "run_times": ["melt and quench on the learned potential PET-MAD-S 1.6 (with VASP's single points, to correct its pressure), 6 runs (99 to 102 atoms): 5,561 to 8,067 s each on 4 vCPUs (Intel Xeon).", "r²SCAN+rVV10 relaxation in VASP, 6 runs (99 to 102 atoms): 978 to 2,380 s each on 16 vCPUs (AMD EPYC).", "r²SCAN response to a field in VASP, 4 runs (99 to 102 atoms): 3,128 to 4,777 s each on 16 vCPUs (AMD EPYC, Intel Xeon).", "r²SCAN+rVV10 force constants in VASP, 4 runs (99 to 102 atoms): 1,084 to 1,682 s each on 16 vCPUs (AMD EPYC, Intel Xeon).", "r²SCAN+rVV10 elastic constants in VASP, 6 runs (99 to 102 atoms): 1,859 to 3,529 s each on 16 vCPUs (AMD EPYC, Intel Xeon).", "HSE06 levels in VASP, 4 runs (99 to 102 atoms): 279 to 419 s each on 16 vCPUs (AMD EPYC).", "r²SCAN optical spectrum in VASP, 4 runs (99 to 102 atoms): 556 to 1,495 s each on 16 vCPUs (AMD EPYC, Intel Xeon).", "r²SCAN response to a field in VASP (again, by damped steps, as the Born charges had missed their sum rule) (102 atoms): 4,621 s on 16 vCPUs (AMD EPYC)."]}